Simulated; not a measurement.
{"formula": "Ta6Co16Si7", "space_group": "Fm-3m", "property": "magnetic moments under pressure", "method": {"name": "r²SCAN, from cells of slightly less and more volume with the shape and atoms relaxed, at 0 K", "program": "dft", "known_error": "In our tests of r²SCAN on three strongly magnetic metals, the net moment's fall with pressure was within 12% of the measured one in two of them, but three times too small in YFe₂, and in 29 crystals whose d ln m/d ln V was 1 or more, another meta-GGA found no magnetic order in half, and typically differed by a factor of two in the rest."}, "notes": ["The values leave out spin–orbit coupling.", "The remaining notes are on the crystal's structure and ground state.", "r²SCAN can give a metal moments that are too large, or that the real one lacks, and can choose the wrong order."], "caution": "The crystal's structure or ground state is in some doubt; see the notes after the results.", "values": {"log_moment_slope_with_log_volume": 2.69, "hydrostatic_bulk_modulus_GPa": 244}, "structure": {"cell": {"a": 11.122}, "sites": [["Ta", "24e", 0.2968, 0, 0], ["Co", "32f", 0.1183, 0.1183, 0.1183], ["Co", "32f", 0.3295, 0.3295, 0.3295], ["Si", "4a", 0, 0, 0], ["Si", "24d", 0, 0.25, 0.25]], "relaxed_in": "r²SCAN", "starting_structure": "a calculated one from the Materials Project"}, "ground_state": {"method": "r²SCAN", "program": "dft", "energy_above_hull_meV_per_atom": 0, "magnetic_order": "antiferromagnetic", "kind_of_order_is_decided_in_this_method": false}, "notes_on_the_results": {"notes": ["With 2% less and more volume (steps of 0.02 in ln V), and the shape and atoms relaxed, in the same magnetic order, the pressure changes by +5.10 and −4.64 GPa, which is a bulk modulus of 244 GPa.", "The integral of the spin density's size, which is 0.61 μB per atom, changes by −5.41% when squeezed and by +5.34% when stretched, so d ln m/d ln V is 2.69.", "The remaining notes are on the crystal's structure and ground state.", "The magnetic order is undecided, since the lowest states are too close to rank with confidence."]}, "run_times": {"this_property": ["r²SCAN relaxation in a fixed cell, 3 runs (29 atoms, 7×7×7 k-mesh, spin-polarised): from 52 s (1 step) to 2.0 min (4 steps) on 16 vCPUs (AMD EPYC), summing to 4.6 min."]}}